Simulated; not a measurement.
{"formula": "MgNb2O6", "space_group": "Pbcn", "property": "point defect", "of": {"defect": "Cl on O's site", "site": ["O", "8d", 0.0793, 0.1154, 0.5904]}, "method": {"name": "r²SCAN supercell at one k-point, searched from several starting structures in PBEsol, relaxed in VASP, given its energies by single points in our DFT code, corrected for its size, and set against HSE06's band edges, with VASP's changes of energy in a larger supercell of 288 atoms", "program": "VASP 6.6.1 for the supercells' structures, with our DFT code for their energies, our DFT code for the band edges and the permittivity, and pydefect 0.10.1 for the correction", "known_error": "Twenty donors' levels were 0.15 eV from measured ones on average, but the seven deeper than 0.1 eV were 0.4 off and the worst 1.4; formation energies were 0.5 eV off for Schottky and Frenkel pairs, nearly all in halides, and a like calculation of neutral oxygen vacancies was 0.8 eV off; those tests had no larger supercell. All those tests but the oxygen vacancies' had VASP's energies for the supercells, and not our DFT code's. The cells weren't relaxed again in our DFT code, which would usually change the energies only slightly. A capture's relaxation and emission peak are more sensitive to that."}, "notes": ["The remaining notes are on the crystal's structure and ground state.", "In a wide-gap oxide of Ti, V, Nb, Ta, Mo or W, the gap in r²SCAN is typically 0 to 15% below the measured edge of absorption, by our tests."], "caution": "Some of these results are doubtful; see the notes after them.", "structure": {"cell": {"a": 14.218, "b": 5.716, "c": 5.028}, "sites": [["Mg", "4c", 0, 0.1655, 0.25], ["Nb", "8d", 0.1597, 0.3161, 0.748], ["O", "8d", 0.0793, 0.1154, 0.5904], ["O", "8d", 0.0958, 0.3948, 0.0714], ["O", "8d", 0.2444, 0.375, 0.4202]], "relaxed_in": "r²SCAN", "starting_structure": "a measured one from the Crystallography Open Database"}, "values": {"host_band_gap_eV": 5.2, "stable_charges": [1, 0, -1], "further_charges_may_be_stable": true, "transition_levels": [{"charges": "+1/0", "above_valence_band_eV": 3.92, "below_conduction_band_eV": 1.28, "kind": "electron localised at the defect"}, {"charges": "0/-1", "above_valence_band_eV": null, "below_conduction_band_eV": null}], "formation_energy_with_fermi_level_at_valence_band_top_eV": {"+1": -2.03, "0": 1.89, "-1": 6.15}, "formation_energy_with_fermi_level_in_mid_gap_eV": 0.57, "growth_for_these_energies": {"favours_the_defect": "most", "chemical_potentials_from_elements_at_0_K_eV": {"Cl": -1.82, "O": -3.66}, "in_equilibrium_with": ["solid MgCl₂ from the Materials Project", "solid NbO₂ from the Materials Project"]}, "unpaired_electrons": {"+1": 0, "0": 1, "-1": 0}}, "ground_state": {"method": "r²SCAN", "program": "our DFT code", "energy_above_hull_meV_per_atom": 0, "magnetic_order": "none"}, "notes_on_the_results": {"notes": ["Charges from +1 to −3 were calculated, in a supercell of 144 atoms whose images lie 11.4 Å apart. There, at one mean-value k-point, away from Γ, VASP relaxed 45 defect structures with PBEsol, and then, with r²SCAN, the best at each charge that the defect held. A relaxation stops, often at its first step in the second functional, once it is predicted to gain under 4 meV more in the first or 8 meV in the second, and that gain is counted. One that runs out of steps may have up to 50 meV left. The size correction (after Kumagai and Oba) uses a static permittivity of 14 to 32 by axis. Each of three sites of O had its own search through the charges. The numbers here are for the site O1, on which the defect costs least in r²SCAN, to within 0.05 eV, at a charge of −1.", "Aligned by the mean electrostatic potential, HSE06's valence-band top lies 0.74 eV below r²SCAN's, and its conduction-band bottom 0.42 eV above r²SCAN's, whose gap is 4.05 eV with the supercell's settings. Unless it is said below, a deep level stays put while those edges move, so its depth changes by that edge's shift.", "The formation energies and levels are from single points in our DFT code with r²SCAN, at the same k-point, on the structures that VASP relaxed: the perfect cell's and the defect's at charges of +1, 0, −1, −2 and −3, and also as the trapped electron distorts it. The elements' energies are our DFT code's too, as the chemical potentials are. The structures, the spins, the orbitals that decide which states count, the changes in the larger supercell and the relaxation that follows a capture are VASP's. So are r²SCAN's own gap and band edges above, and the energy by which the perfect crystal traps a carrier, which therefore compares only roughly with the energies here. Any other structure's energy is VASP's, plus the two codes' difference at the nearest of those charges.", "With r²SCAN, VASP also relaxed the states that are stable or nearly so in a larger supercell, of 288 atoms whose images lie 15.2 Å apart, and corrected them likewise. That changed their energies by −0.02 eV at +1, −0.03 eV at 0, −0.07 eV at 0 with the electron trapped, −0.02 eV at −1 and −0.04 eV at −2. The results include those changes, while the structures, the relaxation that follows a capture and any other state's energy are the first cell's. Counting from the valence-band top, the first cell alone gave (+1/0) at 3.97 eV; (0/−1) unsettled at 4.21 eV; (−1/−2) at 5.02 eV. Not all of that is settled.", "At the level (+1/0) the electron is localised on a single Nb (one with 1 Cl and 5 O neighbours). Its energy is taken from the orbital that it fills, in the distorted cell with that orbital empty, since r²SCAN would spread it out, and moves with the conduction-band bottom from r²SCAN to HSE06. The level (0/−1) isn't settled, since if the localised electron comes out too deep, it comes out too near the conduction band. The crossing (+1/−1) doesn't depend on that, and lies 4.09 eV above the valence-band top. At a charge of −2 the electron has a wide orbital made of the band's own states, so that electron's energy is counted from the conduction-band bottom, and moves with it from r²SCAN to HSE06.", "At a charge of +1, it has 2 Mg at 2.33 to 2.36 Å, 2 Nb at 2.34 to 3.03 Å and 2 O at 2.79 Å, where O had 2 Nb at 1.80 to 3.22 Å, 2 Mg at 2.07 to 2.12 Å and 2 O at 2.77 to 2.84 Å. At a charge of −1, it has 2 Mg at 2.33 Å, 1 Nb at 2.40 Å and 1 O at 2.83 Å, where O had 1 Nb at 1.80 Å, 2 Mg at 2.07 to 2.12 Å and 1 O at 2.77 Å. At a charge of −2, with one unpaired electron and 67% of the atoms' spin on two Nb, it has 2 Mg at 2.32 Å and 2 Nb at 2.42 to 3.05 Å, where O had 2 Nb at 1.80 to 3.22 Å and 2 Mg at 2.07 to 2.12 Å. At a charge of 0 the defect has the localised electron. 51% of its orbital is on one Nb, with 20% on another Nb nearby. The first Nb's 5 bonds to O, of 1.91 to 2.08 Å, lengthen by between 0.00 and 0.08 Å, and its bond to Cl, of 2.34 Å, lengthens by 0.01 Å.", "No figures are given for its capture of a hole at a charge of 0, since the larger supercell changed the energies of the two charges, but the atoms' relaxation between them was calculated only in the smaller one.", "The levels on the other sites are only for information, and are from r²SCAN's energies in the first supercell, counted from HSE06's valence-band top. On O2 it costs 0.20 eV less in mid-gap, and has (+1/0) at 4.31 eV. On O3 it costs 0.22 eV more in mid-gap, and has (+1/0) at 4.17 eV.", "A charge more negative than −1 would be unusual for this defect, and isn't counted. Its last electrons may be trapped on the host's atoms beside it. By this method an electron also traps itself in the perfect crystal, by 0.65 eV, so no more than the rest of its depth binds it to the defect. Whether a charge more negative than −1 is stable isn't known, since that turns on an energy that this method can't give.", "These numbers aren't settled, and are only for information. With the Fermi level at the valence-band top, the formation energy came out at 11.15 eV at a charge of −2 and 16.35 eV at −3. Counted from the valence-band top, the runs put the level (0/−1) at 4.26 eV and the level (−1/−2) at 5.00 eV.", "Cl₂ and O₂ are taken as no richer than at 1000 K and 1 bar, and all else is at 0 K. With the Fermi level less than 2.03 eV above the valence-band top its energy is below zero, so it would form until it had pushed the Fermi level back.", "The charge 0 is stable by only 0.17 eV, which is within this method's error, so it may not be stable at all. Only the nearest neighbours are listed, so longer bonds may be left out. An element's sites are numbered in the order in which the structure lists them. In such a compound of Nb, HSE06's gap may be too wide as well as too narrow, and the levels' depths err with it. The edges' error also passes into the formation energies of charged states, and of those with a shallow or localised carrier."]}, "run_times": {"this_property": ["Our DFT code, r²SCAN single point (36 atoms, 24 k-points): 10 s on 4 vCPUs (AMD EPYC 9R45).", "Our DFT code, HSE06 single point with band energies (36 atoms, 18 k-points, bands at 6 k-points): 3.7 min on 16 vCPUs (AMD EPYC).", "Our DFT code, r²SCAN single point with band energies (36 atoms, 50 k-points, bands at 4 k-points): 7 s on 16 vCPUs (AMD EPYC).", "Our DFT code, r²SCAN DFPT Γ-point phonons, permittivity and Born charges with their ground state (36 atoms, 24 k-points, further k-points of its own for the field's response): 1.8 min on 16 vCPUs (Intel Xeon).", "pydefect, finite-size charge corrections, 60 runs: 2 to 7 s each on 4 vCPUs, summing to 3.1 min.", "Our DFT code, r²SCAN single point, 7 runs (144 atoms, 1 k-point): from 51 s to 6.2 min (both of those: charged cell) on 4 vCPUs (Intel Xeon), summing to 16 min.", "Our DFT code, r²SCAN single point with band energies (36 atoms, 50 k-points, bands at 14 k-points): 59 s on 4 vCPUs (Intel Xeon).", "Its runs, timed or not, include those on the perfect crystal, and any on an element, but not those behind its hull of competing phases."]}}